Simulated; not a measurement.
{"material": "Ru2NbAl", "structure_type": "Heusler", "space_group": "Fm-3m (225)", "method": "Plane-wave PAW DFT, on a perfect, fully ordered crystal. r²SCAN, PBEsol and RPBE each relaxed it at 0 K within its space group, and searched its primitive cell for a lower electronic or magnetic state. Each keeps its own lattice. The main method is r²SCAN, whose lattice and moments any further method takes, with no such search. Spin–orbit coupling is left out unless it's named. The linearised Boltzmann equation was solved with harmonic phonons and their couplings from density-functional perturbation theory. It leaves out thermal expansion, anharmonicity, defects, and scattering by other electrons or by spins. A mean resistivity is that of the mean conductivity. A mean free path is the Fermi surface's ρλ over the resistivity, unless it's weighted by the current.", "lab_check": "This method missed its lab check. At room temperature the main method differed from the measured phonon-limited resistivities of 10 compounds by a factor of 1.6 on average (7 too low). Studies of one compound can differ by 70%. It differed from 16 less certain values, most of which include defects' resistance, by a factor of 1.9 on average (15 too low).", "conventional_cell_by_method": {"r²SCAN": {"a_A": 6.1545}, "PBEsol": {"a_A": 6.1248}, "RPBE": {"a_A": 6.2164}}, "primitive_cell_in_r²SCAN": {"vectors_A": [[0.0, 3.0773, 3.0773], [3.0773, 0.0, 3.0773], [3.0773, 3.0773, 0.0]], "fractional_sites": [["Al", 0.0, 0.0, 0.0], ["Nb", 0.5, 0.5, 0.5], ["Ru", 0.25, 0.25, 0.25], ["Ru", 0.75, 0.75, 0.75]]}, "doubts": ["Some of these results are doubtful; see the notes after them."], "by_method": {"r²SCAN": {"resistivity_uohm_cm": {"295 K": 48.8, "373 K": 58.8, "673 K": 83.8}, "at_295_K": {"mean_free_path_nm": 45.5, "current_weighted_mean_free_path_nm": 48.7}, "on_the_0_K_Fermi_surface": {"electron_phonon_coupling": 0.04, "transport_coupling": 0.0387, "log_mean_phonon_meV": 22.1, "squared_plasma_energy_eV2": 0.744}}, "PBEsol": {"resistivity_uohm_cm": {"295 K": 27.3, "373 K": 34.4, "673 K": 56.1}, "at_295_K": {"mean_free_path_nm": 31.7, "current_weighted_mean_free_path_nm": 33.7}, "on_the_0_K_Fermi_surface": {"electron_phonon_coupling": 0.0645, "transport_coupling": 0.0639, "log_mean_phonon_meV": 21.6, "squared_plasma_energy_eV2": 2.44}}, "RPBE": {"resistivity_uohm_cm": {"295 K": 37.0, "373 K": 45.7, "673 K": 70.1}, "at_295_K": {"mean_free_path_nm": 32.8, "current_weighted_mean_free_path_nm": 34.5}, "on_the_0_K_Fermi_surface": {"electron_phonon_coupling": 0.0587, "transport_coupling": 0.059, "log_mean_phonon_meV": 20.5, "squared_plasma_energy_eV2": 1.53}}, "r²SCAN with spin–orbit coupling": {"resistivity_uohm_cm": {"295 K": 49.3, "373 K": 59.5, "673 K": 85.4}, "at_295_K": {"mean_free_path_nm": 45.2, "current_weighted_mean_free_path_nm": 48.5}, "on_the_0_K_Fermi_surface": {"electron_phonon_coupling": 0.0402, "transport_coupling": 0.0388, "log_mean_phonon_meV": 22.2, "squared_plasma_energy_eV2": 0.74}}}, "mean_resistivity_at_295_K": {"range_across_methods_as_percent_of_their_mean": 54.0, "over_copper's_in_the_same_functional": {"r²SCAN": 29.4, "PBEsol": 16.8, "RPBE": 19.8, "r²SCAN with spin–orbit coupling": 29.7}}, "convergence_in_r²SCAN_at_295_K": {"meshes": {"electrons": [16, 16, 16], "phonons": [4, 4, 4], "scattering": [16, 16, 16]}, "compared_with": {"electrons": [24, 24, 24], "phonons": [6, 6, 6], "scattering": [24, 24, 24]}, "largest_change_of_the_resistivity_along_an_axis_percent": -0.9}, "notes_on_the_results": {"doubts": ["It has a gap in HSE06, so it may be no metal. A hybrid's coarse mesh can open a false gap."]}, "run_times": ["r²SCAN relaxation of the crystal, with a search for lower electronic states, in the DFT code (4 atoms): 24 s on 32 vCPUs (AMD EPYC).", "PBEsol relaxation of the crystal, with a search for lower electronic states, in the DFT code (4 atoms): 24 s on 32 vCPUs (AMD EPYC).", "RPBE relaxation of the crystal, with a search for lower electronic states, in the DFT code (4 atoms): 32 s on 32 vCPUs (AMD EPYC).", "r²SCAN phonons and phonon-limited resistivity, in the DFT code, 3 runs (4 atoms): 1,131 to 2,125 s each on 32 vCPUs (AMD EPYC, Intel Xeon).", "PBEsol phonons and phonon-limited resistivity, in the DFT code, 2 runs (4 atoms): 494 to 699 s each on 32 vCPUs (AMD EPYC).", "RPBE phonons and phonon-limited resistivity, in the DFT code, 2 runs (4 atoms): 519 to 879 s each on 32 vCPUs (AMD EPYC).", "r²SCAN with spin–orbit coupling phonons and phonon-limited resistivity, in the DFT code, in which at least one calculation stopped for want of memory, 2 runs: 3,922 to 5,397 s each on 32 vCPUs (AMD EPYC, Intel Xeon).", "r²SCAN with spin–orbit coupling phonons and phonon-limited resistivity, in the DFT code, 2 runs (4 atoms): 241 to 371 s each on one H200."]}